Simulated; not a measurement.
{"formula": "CdMnCrS4", "space_group": "Imma", "property": "a calculation that gave no result", "of": {"calculation": "magnetocrystalline anisotropy", "settings": {"functional": "r2SCAN", "self-consistent": false}}, "method": {"name": "magnetocrystalline anisotropy, for the crystal as relaxed in r²SCAN", "program": "dft"}, "notes": ["The remaining notes are on the crystal's structure and ground state.", "Without a U, r²SCAN can turn an insulating sulfide or selenide with moments into a metal, as r²SCAN did GaV₄S₈ in our tests, though most such metals had no gap in HSE06 either.", "r²SCAN can give a metal moments that are too large, or that the real one lacks, and can choose the wrong order."], "structure": {"cell": {"a": 7.249, "b": 7.267, "c": 10.519}, "sites": [["Cd", "4e", 0, 0.25, 0.6291], ["Mn", "4c", 0.25, 0.25, 0.25], ["Cr", "4a", 0, 0, 0], ["S", "8h", 0, 0.0271, 0.2296], ["S", "8i", 0.221, 0.25, 0.0105]], "relaxed_in": "r²SCAN", "starting_structure": "a calculated one from the Alexandria database"}, "ground_state": {"method": "r²SCAN", "program": "dft", "energy_above_hull_meV_per_atom": 30, "magnetic_order": "ferromagnetic"}, "notes_on_the_results": {"notes": ["The anisotropy is not settled, since the spins' response to spin–orbit coupling comes out unstable. An unstable response may be the method's fault, or the calculated collinear order may be no minimum."]}, "run_times": {"this_calculation": ["r²SCAN single point with force-theorem magnetic anisotropy, stopped by an error, 3 runs (14 atoms, 5×5×5 k-mesh, spin-polarised): 32 s to 2.6 min each on 16 vCPUs, summing to 4.3 min."]}}